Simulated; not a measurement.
{"fragment": "AlCl4", "formula": "AlCl4", "face": "RuAl(110)", "about": "Part of a network of reactions for the thermal atomic layer deposition of RuAl on itself. The slab was cut from the crystal at rev-vdW-DF2's lattice (a = 2.993 Å), and is 6.3 Å thick, with its lowest 50% of atoms held and Al and Ru outermost. In rev-vdW-DF2 its surface energy is 42% above that of the lowest face that was tried, (100), at chemical potentials midway between those of the film's equilibria with its two neighbouring solids. In rev-vdW-DF2's tests of this slab with Cl, CO and an adatom, a finer k-mesh than the energies' moved an energy of adsorption by up to 0.007 eV (0.4%), a wider cell (where the site was the same) by 0.01 eV (0.6%), and more held layers by 0.05 eV (2.7%), where the percentages are of those energies' mean size. The clean slab has no moment in rev-vdW-DF2, but r²SCAN+rVV10 has a magnetic state that is 1 meV an atom lower, which isn't used.", "method": "Plane-wave PAW DFT. rev-vdW-DF2 made the structures and vibrations, from starts that learned potentials proposed, and r²SCAN+rVV10, optB88-vdW and RPBE are single points on those structures. optB88-vdW is close kin to rev-vdW-DF2, so their agreement shows little, and RPBE has no dispersion, so it binds large fragments too weakly. A star marks what is adsorbed. Each fragment is alone in its cell on a clean face, where a film that grows is crowded and rough. Energies are electronic, with no zero-point energy unless they say so. The slab is Al32Ru32, with its lowest 32 atoms held, in a cell of 1.01 nm² by 25 Å, with a dipole correction. Its k-mesh is 2×2 shifted for structures and 3×3 for energies, which are extrapolated from a Gaussian smearing of 0.2 eV. Each energy had a search for lower electronic states. rev-vdW-DF2's also tested for a magnet, and the other methods have spin only where it found one. Free molecules and solids were relaxed in rev-vdW-DF2 too, in cells and meshes of their own, and each method has one cutoff for them and the slab. Atoms count as bonded within 1.22 times the sum of their covalent radii plus 0.1 Å, and hollows of different stacking aren't told apart. Wavenumbers are with the slab held still, so by the reduced mass the stretch of a bond to one of its atoms is too low, by up to about half where that atom is much the lighter.", "search": "The learned potential PET-MAD relaxed 112 starts, which were made by docking it at random sites. It then tried 96 changes to the lowest. Another learned potential relaxed 144 more starts. DFT relaxed 3 of the proposed structures.", "known_errors": ["Against 9 binding energies of H, O and small molecules on Ru, Rh and Ir, derived from measurements, the mean absolute error was 0.33 eV (29% of the mean size) in rev-vdW-DF2, 0.49 (43%) in r²SCAN+rVV10, 0.33 (29%) in optB88-vdW and 0.29 (25%) in RPBE. In rev-vdW-DF2, all of them were too strong. RPBE's error is mostly that of NH₃ and two alkanes, which it binds too weakly or not at all. In rev-vdW-DF2, 7 differences between them of over 0.2 eV (0.61 on average) were 25% off, and 100% had the right sign. So rev-vdW-DF2 missed our pass mark (0.2 eV and 25%, with differences under 50% off and 85% right in sign). Trends between faces are barely tested. No measured case had a halogen, a precursor or a large ligand, or was on Mo or a compound.", "In all 26 whole reactions that were checked against tabulated enthalpies (of metal halides, carbonyls and RuO₄), all four methods put the way from the gaseous precursor to the film too far uphill, by a mean 1.6 to 1.9 eV a molecule (47% to 57% of the mean size). Their spread doesn't show this error, and how it's shared among the steps is unknown.", "A random 75 early fragments were searched again, about three times as hard and from another seed. In rev-vdW-DF2 that found a state over 0.1 eV lower (3% of a mean formation energy) in 6 of them, by at most 0.8 eV. The larger ones among them had had about 50 to 65 starts on PET-MAD, where later ones have 112."], "first_starts_that_became_something_else_on_PET-MAD": {"AlCl2* + 2 Cl*": 61, "AlCl3* + Cl*": 25, "AlCl* + 3 Cl*": 3}, "formation_energy_eV": {"reaction": "Al(solid) + 4 HCl(g) → AlCl4* + 2 H2(g)", "rev-vdW-DF2": -6.16, "r²SCAN+rVV10": -6.6, "optB88-vdW": -6.54, "RPBE": -4.63, "range": "1.97 eV, 33% of their mean size (0.44 eV without RPBE)", "signs": "agree"}, "in_rev-vdW-DF2": {"bonded": "Cl to 1 Ru (×2); Cl to 1 Al", "bonds_to_the_slab_Å": {"Cl2–Ru(s)": [2.53], "Cl3–Al(s)": [2.83], "Cl5–Ru(s)": [2.53]}, "own_bonds_Å": {"Al1–Cl2": 2.19, "Al1–Cl3": 2.22, "Al1–Cl4": 2.1, "Al1–Cl5": 2.19}, "bader_charge_e": -0.65, "bader_charges_e": {"Al1": 2.38, "Cl2": -0.73, "Cl3": -0.78, "Cl4": -0.78, "Cl5": -0.73}, "work_function_eV": {"clean": 4.91, "with_it": 5.46}, "d_band_centre_of_the_bonded_atoms_when_clean_eV": -0.83, "largest_move_of_a_slab_atom_Å": 0.13, "wavenumbers_cm-1": "31 31 53 63 72 95 125 133 161 191 199 311 403 435 546", "poses_and_their_eV_above_it_on_the_structures_mesh": [["Cl to 1 Ru (×2); Cl to 1 Al", 0.0], ["Cl to 1 Al; Cl to 1 Ru (×2)", 0.0]], "structure_Å": "Al1 0.00 0.00 3.34; Cl2 -1.88 -0.84 2.59; Cl3 1.67 -1.18 2.47; Cl4 0.09 -0.06 5.43; Cl5 0.16 2.05 2.59; Ru(s) -1.89 -0.59 0.07; Al(s) 0.68 -0.48 -0.09; Ru(s) -0.08 1.98 0.07"}, "doubts": ["Some of these results are doubtful; see the notes after them."], "notes_on_the_results": {"doubts": ["In DFT 1 of its 3 starts didn't stay whole, and the lowest of those became AlCl3* + Cl*, so this minimum may be a high and short-lived one, whose energy is no guide to how strongly the face binds it."]}, "run_times": ["a search for a fragment's poses with the learned potential PET-MAD (69 atoms): 733 s on 16 vCPUs (Intel Xeon).", "relaxations with a learned potential, and not DFT (69 atoms): 19 s on one shared H100.", "rev-vdW-DF2 relaxation of a slab, 4 runs (64 to 69 atoms): 22 to 337 s each on 16 vCPUs (AMD EPYC).", "rev-vdW-DF2 single point on a slab, with a search for lower electronic states, 3 runs (64 to 69 atoms): 15 to 615 s each on 16 vCPUs (AMD EPYC, Intel Xeon).", "r²SCAN+rVV10 single point on a slab, with a search for lower electronic states, 2 runs (64 to 69 atoms): 138 to 202 s each on 16 vCPUs (Intel Xeon).", "optB88-vdW single point on a slab, with a search for lower electronic states, 2 runs (64 to 69 atoms): 27 to 29 s each on 16 vCPUs (AMD EPYC).", "RPBE single point on a slab, with a search for lower electronic states, 2 runs (64 to 69 atoms): 24 to 40 s each on 16 vCPUs (AMD EPYC).", "rev-vdW-DF2 force constants of an adsorbate by finite differences in the DFT code (69 atoms): 578 s on 16 vCPUs (Intel Xeon)."]}